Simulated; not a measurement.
{"formula": "Zr2CoPt", "space_group": "Amm2", "property": "magnetic ground state among collinear orders", "method": {"name": "r²SCAN", "program": "dft", "known_error": "On metals of V to Ni other than oxides and halides in our tests, it told rightly whether a magnet has a net moment or is an antiferromagnet in 82 of 96, made strong magnets' net moments 14% too large on average, and gave moments to 13 of 22 that have no magnetic order. Its competing phases and elements may have used any of our builds. Put on one zero, their energies agreed within 0.13 meV per atom in nine of ten, but about one magnetic run in fifty ended in another state."}, "notes": ["The moments are spins alone, and a site's is that within a sphere whose radius is about 0.4 of its atom's shortest bond.", "A label such as Zr1 counts that element's sites, in the structure's order.", "The values with spin–orbit coupling rest on a further run, with no atom moved and the spins started along c. All the others leave it out.", "r²SCAN puts the magnetic metals Cr, Fe and Co too low in energy beside many of their compounds, so one that has been made can seem unstable, most of all where that element is among its competing phases.", "Plain r²SCAN's moments in the antiferromagnetic metals that we tested were about right where the measured ones are large, but 1 to 2 μB too high where those are about 2 μB or less. Plain r²SCAN also gives moments, small or large, to many metals that have no magnetic order."], "caution": "Some of these results are doubtful; see the notes after them.", "values": {"magnetic_order": "antiferromagnetic", "kind_of_order_is_decided_in_this_method": true, "net_moment_μB_per_formula_unit": 0.0, "site_moments_μB": {"Zr1": [0.05, -0.05], "Zr2": [0.19, -0.19, 0.0], "Co": [1.07, -1.07]}, "with_spin_orbit": {"sizes_of_spin_moments_μB": {"Zr": {"from": 0.0, "to": 0.19}, "Co": 1.06}}, "without_it_on_the_same_k_points": {"sizes_of_spin_moments_μB": {"Zr": {"from": 0.0, "to": 0.19}, "Co": 1.06}}, "list_of_orders": [{"order": "the ground state's order (spins opposed in none of the Co–Co pairs at 3.35 Å, half at 4.22 Å and all at 5.32 Å)", "energy_meV_per_magnetic_atom": -16.0}, {"order": "spins opposed in none of the Co–Co pairs at 3.35 Å, all at 4.22 Å and all at 5.32 Å", "energy_meV_per_magnetic_atom": -11.9}, {"order": "spins opposed in none of the Co–Co pairs at 3.35 Å, none at 4.22 Å and all at 5.32 Å", "energy_meV_per_magnetic_atom": -10.4}, {"order": "spins opposed in none of the Co–Co pairs at 3.35 Å, all at 4.22 Å and none at 5.32 Å", "energy_meV_per_magnetic_atom": -1.0}, {"order": "parallel spins on Co", "energy_meV_per_magnetic_atom": 0}, {"order": "spins opposed in all of the Co–Co pairs at 3.35 Å, none at 4.22 Å and half at 5.32 Å", "energy_meV_per_magnetic_atom": 45}]}, "structure": {"cell": {"a": 4.236, "b": 3.349, "c": 10.084}, "sites": [["Zr", "2a", 0, 0, 0], ["Zr", "2b", 0.5, 0, 0.2855], ["Co", "2a", 0, 0, 0.7383], ["Pt", "2b", 0.5, 0, 0.5615]], "relaxed_in": "r²SCAN", "starting_structure": "a calculated one from the Alexandria database"}, "ground_state": {"method": "r²SCAN", "program": "dft", "energy_above_hull_meV_per_atom": 72}, "notes_on_the_results": {"notes": ["By their coarse meshes of k-points, the list's energies can be several meV off.", "Spins are parallel out to 3.35 Å, and opposed in half of the Co–Co pairs at 4.24 Å and in all at 5.31 Å.", "This is the lowest state found from 11 collinear starts. The list's distances and energies, per Co, are from rougher runs with fewer k-points, on the structure relaxed from parallel spins. With the two compared states relaxed and with the full k-points, this state lies 17.1 meV per Co below parallel spins. The list leaves out further states, from +33 up."]}}